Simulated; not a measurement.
{"formula": "Bi10Mo3O24", "space_group": "C2", "property": "Seebeck coefficient against doping and temperature", "of": {"carriers": "electrons"}, "method": {"name": "Boltzmann equation at a constant relaxation time, on HSE06's bands with spin–orbit coupling, as our own script fitted them to its levels and r²SCAN's", "program": "The DFT code and BoltzTraP2 26.3.1", "known_error": "In our only tests with gaps over 1 eV in r²SCAN, on three oxides and TiCoSb, whose gaps reach 2.2 eV, it fell short of all 14 measured coefficients, typically by a third. Our checks add no k-points between the lines that a note describes, so a value can occasionally be off by several times what they show, above all where many bands cross near an edge, as in a supercell."}, "notes": ["Each mass is that of one parabolic band with as many electrons and the same conductivity or Seebeck coefficient.", "The values without an axis are for grains of all orientations side by side. In so low a symmetry the axes are the conductivity's principal ones, which are found anew at each doping and temperature.", "While one sign of carrier conducts, the coefficient depends on how the relaxation time changes with energy, and not on its length. The second set of values has scattering in proportion to the density of states, which in doped crystals missed measurements by more, nearly always falling short, and sometimes had the wrong sign.", "The highest power factor is sought among the dopings of 10¹⁷ to 10²¹ per cm³ that give the coefficient the carriers' own sign, and leave the Fermi level within 0.5 eV of the gap.", "Doping only moves the Fermi level in the static crystal's bands, which is crude at 10²¹ per cm³. Phonon drag and polarons are left out, and whether the crystal can be so doped or so heated isn't calculated.", "The remaining notes are on the crystal's structure and ground state.", "With spin–orbit coupling a gap in r²SCAN is usually too narrow, so it needn't be nearer the real one than the gap without."], "caution": "The crystal's structure or ground state is in some doubt; see the notes after the results.", "structure": {"cell": {"a": 23.734, "b": 5.658, "c": 8.729, "beta": 95.89}, "sites": [["Bi", "4c", 0.0367, 0.0003, 0.324], ["Bi", "4c", 0.0759, 0.5, 0.5907], ["Bi", "4c", 0.1483, 0.4789, 0.2475], ["Bi", "4c", 0.1929, 0.9182, 0.5458], ["Bi", "4c", 0.2397, 0.4764, 0.8126], ["Mo", "2a", 0, 0.5169, 0], ["Mo", "4c", 0.1265, 0.9575, 0.9251], ["O", "2b", 0, 0.2047, 0.5], ["O", "2b", 0, 0.7186, 0.5], ["O", "4c", 0.0102, 0.3472, 0.8353], ["O", "4c", 0.06, 0.6987, 0.0512], ["O", "4c", 0.0757, 0.892, 0.7666], ["O", "4c", 0.1029, 0.2669, 0.405], ["O", "4c", 0.1086, 0.1364, 0.0813], ["O", "4c", 0.1084, 0.7557, 0.4247], ["O", "4c", 0.171, 0.7153, 0.9892], ["O", "4c", 0.1757, 0.1386, 0.8372], ["O", "4c", 0.1757, 0.5725, 0.6438], ["O", "4c", 0.222, 0.7493, 0.3478], ["O", "4c", 0.2231, 0.2642, 0.313]], "relaxed_in": "r²SCAN", "starting_structure": "a calculated one from the Materials Project"}, "values": {"net_doping_per_cm3": [1e+18, 1e+19, 1e+20, 1e+21], "seebeck_coefficient_microvolt_per_K": {"300 K": [-626, -429, -239, -81], "600 K": [-708, -509, -312, -121], "900 K": [-742, -543, -345, -148]}, "seebeck_coefficient_with_scattering_by_density_of_states_microvolt_per_K": {"300 K": [-556, -359, -174, -61], "600 K": [-665, -467, -273, -104], "900 K": [-713, -515, -318, -129]}, "seebeck_coefficient_by_axis_microvolt_per_K": {"best conducting": {"300 K": [-596, -398, -207, -118], "600 K": [-751, -552, -354, -150], "900 K": [-770, -572, -373, -168]}, "second": {"300 K": [-680, -483, -294, -52], "600 K": [-677, -478, -282, -93], "900 K": [-717, -519, -321, -125]}, "third": {"300 K": [-622, -424, -229, -36], "600 K": [-675, -476, -277, -77], "900 K": [-708, -510, -311, -116]}}, "conductivity_over_relaxation_time_1e18_per_ohm_m_s": {"300 K": [0.0075, 0.074, 0.7, 5.2], "600 K": [0.0054, 0.053, 0.52, 4.3], "900 K": [0.0042, 0.042, 0.41, 3.6]}, "conductivity_over_relaxation_time_by_axis_1e18_per_ohm_m_s": {"best conducting": {"300 K": [0.01, 0.1, 0.9, 7.5], "600 K": [0.0068, 0.068, 0.68, 6.9], "900 K": [0.0063, 0.063, 0.63, 6.0]}, "second": {"300 K": [0.0063, 0.063, 0.63, 5.1], "600 K": [0.0055, 0.055, 0.53, 3.7], "900 K": [0.0038, 0.038, 0.37, 2.9]}, "third": {"300 K": [0.0062, 0.061, 0.57, 3.1], "600 K": [0.0038, 0.037, 0.36, 2.3], "900 K": [0.0025, 0.025, 0.24, 1.8]}}, "fermi_level_above_the_conduction_band_bottom_eV": {"300 K": [-0.13, -0.07, 0.0, 0.1], "600 K": [-0.31, -0.2, -0.07, 0.08], "900 K": [-0.52, -0.34, -0.16, 0.04]}, "conductivity_mass_in_electron_masses": {"300 K": [3.8, 3.8, 4.0, 5.4], "600 K": [5.3, 5.3, 5.4, 6.5], "900 K": [6.7, 6.7, 6.8, 7.9]}, "seebeck_mass_in_electron_masses": {"300 K": [2.8, 2.8, 2.9, 2.8], "600 K": [2.6, 2.6, 2.6, 2.3], "900 K": [2.3, 2.3, 2.3, 2.0]}, "highest_power_factor_over_relaxation_time_1e10_W_per_m_K2_s": {"300 K": 4.8, "600 K": 7.5, "900 K": 8.4}, "doping_at_that_power_factor_per_cm3": {"300 K": 3e+20, "600 K": 5e+20, "900 K": 6e+20}, "seebeck_coefficient_at_that_power_factor_microvolt_per_K": {"300 K": -155, "600 K": -184, "900 K": -191}, "gap_of_these_bands_eV": 3.62}, "ground_state": {"method": "r²SCAN", "program": "dft", "energy_above_hull_meV_per_atom": 0, "magnetic_order": "none"}, "notes_on_the_results": {"notes": ["The bands are r²SCAN's, corrected by a fit to HSE06's own levels at 34 k-points. Near the edges the fit misses a point that is left out of it by about 3 meV, on average.", "The bands have a gap of 3.62 eV, against a gap of 2.91 eV in r²SCAN with spin–orbit coupling.", "Within 0.3 eV of their bottom, the conduction bands have minima at a point near k = (0.53, 0, −0.31) (2 valleys, with one spin), at the zone-boundary point k = (1, 0, −0.5) (one valley, with one spin, 0.08 eV higher) and at the zone-boundary point k = (0.5, 0.5, 0) (one valley, with one spin, 0.23 eV higher). Here k is in the reciprocal axes of the conventional cell. Valleys with a barrier of under 15 meV between them count as one. Where the coupling parts the spins, a valley that is named for a point may lie beside it. Where two bands cross, the interpolation can make the crossing look like a valley.", "The sums count the calculated bands' states within 1.2 eV of the band edges, with BoltzTraP2's limit on the Fermi function's argument (fd._FD_XMAX) set to 60. For the second set, our script finds the mean squared velocity at each energy in bins of 0.005 meV, on up to eight randomly shifted k-meshes.", "BoltzTraP2 interpolated the bands from 570 k-points that symmetry leaves distinct, and misses further points near the edges by about 1 meV. The crystal's lattice planes lie up to 11.8 Å apart, so each k-point near a band edge was put on a line of 16 across the zone, at right angles to those planes. As a check, the sums were repeated with lines of half as many, and with a Fourier series that is smoother from one line to the next, each time with other random shifts. That changes the given tables of Seebeck coefficients and conductivities by 4% or less, with a coefficient's size taken as at least 86 μV/K and at most 500.", "The remaining notes are on the crystal's structure and ground state.", "The ground state's band edges weren't searched for again with spin–orbit coupling, so its gap with that may be too wide.", "Without spin–orbit coupling, a wide gap in r²SCAN of an oxide of Bi is typically within about 10% of the measured edge of absorption."]}, "run_times": {"this_property": ["r²SCAN+SOC single point with band energies, 16 runs (37 atoms, 25 k-points): from 53 s (bands at 4 k-points) to 9.3 min (bands at 44 k-points) on 16 vCPUs, summing to 73 min.", "Gaussian-process model of a hybrid's correction to the bands, 3 runs: 1 to 2 s each on 4 vCPUs (AMD EPYC), summing to 5 s.", "HSE06+SOC single point with band energies, 5 runs (37 atoms, 6 k-points, bands at 6 k-points, light settings): 7.8 to 9.0 min each on 32 vCPUs (AMD EPYC), summing to 41 min.", "BoltzTraP2, band interpolation and Boltzmann transport, 3 runs (37 atoms, 52 bands): from 30 s (290 irreducible k-points) to 44 s (570 irreducible k-points) on 4 vCPUs (AMD EPYC), summing to 1.9 min.", "BoltzTraP2, band interpolation and search for valleys (37 atoms, 52 bands, 92 irreducible k-points): 2 s on 4 vCPUs (AMD EPYC).", "Together these used 42 vCPU-hours."]}}